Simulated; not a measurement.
{"formula": "Hf3Co8Pd", "space_group": "R3m", "property": "electric field gradients and quadrupole couplings", "method": {"name": "r²SCAN", "program": "our DFT code", "known_error": "In our tests on 74 crystals, none a known magnet or with a U, 83 quadrupole couplings lay typically 10% from the measured ones, but small ones can be far off, and in four salts with nearly degenerate d orbitals Fe's Mössbauer splittings were mostly 1.6 to 3 times too large."}, "notes": ["The gradients are for atoms at rest. Vzz is the tensor's principal value of largest size. A coupling is the size of eQVzz/h, for the isotope's tabulated quadrupole moment Q (Stone, IAEA, INDC(NDS)-0833, 2021). A site's number counts its element's sites in the structure's order.", "Spin–orbit coupling is left out, which can move the gradients at and beside Hf. In our tests it moved some heavy elements' by next to nothing, and Bi's in Bi₂Se₃ by over half.", "The gradient at Pd is what is left of large parts that cancel. In our repeats of gradients over 0.3 × 10²¹ V/m² that passed our other checks, our DFT code's and VASP's sizes differed by over a quarter at 3 of 36 sites of Pd and 12 of 55 of Pt.", "The gradients are those of the magnetic state, whose order, uneven filling of the orbitals or slight distortion can give a site a gradient or an asymmetry that the structure's symmetry forbids. Where it makes a site's atoms differ, the largest is given. An NQR line leaves out the hyperfine field of that order, which would split it.", "The remaining notes are on the crystal's structure and ground state.", "r²SCAN puts the magnetic metals Cr, Fe and Co too low in energy beside many of their compounds, so one that has been made can seem unstable, most of all where that element is among its competing phases.", "r²SCAN can give a metal moments that are too large, or that the real one lacks, and can choose the wrong order."], "caution": "Some of these results are doubtful; see the notes after them.", "values": {"sites": {"Hf1": {"Vzz_1e21_V_per_m2": 3.72, "asymmetry": 0.0, "isotope": "177Hf", "quadrupole_coupling_size_MHz": 303, "highest_NQR_line_MHz": 65.0}, "Hf2": {"Vzz_1e21_V_per_m2": -3.5, "asymmetry": 0.0, "isotope": "177Hf", "quadrupole_coupling_size_MHz": 285, "highest_NQR_line_MHz": 61.1}, "Hf3": {"Vzz_1e21_V_per_m2": 1.04, "asymmetry": 0.0, "isotope": "177Hf", "quadrupole_coupling_size_MHz": 84.4, "highest_NQR_line_MHz": 18.1}, "Co1": {"Vzz_1e21_V_per_m2": -0.59, "asymmetry": 0.0, "Vzz_axis": "along c", "isotope": "59Co", "quadrupole_coupling_size_MHz": 5.97, "highest_NQR_line_MHz": 1.28}, "Co2": {"Vzz_1e21_V_per_m2": -4.6, "asymmetry": 0.0, "Vzz_axis": "along c", "isotope": "59Co", "quadrupole_coupling_size_MHz": 46.7, "highest_NQR_line_MHz": 10.0}, "Co3": {"Vzz_1e21_V_per_m2": 3.61, "asymmetry": 0.8, "Vzz_axis": "at 57° to its shortest bond (to Co)", "isotope": "59Co", "quadrupole_coupling_size_MHz": 36.7, "highest_NQR_line_MHz": 7.32}, "Co4": {"Vzz_1e21_V_per_m2": -3.84, "asymmetry": 0.25, "Vzz_axis": "at right angles to c", "isotope": "59Co", "quadrupole_coupling_size_MHz": 39.0, "highest_NQR_line_MHz": 8.29}, "Pd": {"Vzz_1e21_V_per_m2": 0.29, "asymmetry": 0.0, "isotope": "105Pd", "quadrupole_coupling_size_MHz": 4.61, "highest_NQR_line_MHz": 1.38}}}, "structure": {"cell": {"a": 4.848, "c": 23.576}, "sites": [["Hf", "3a", 0, 0, 0], ["Hf", "3a", 0, 0, 0.1297], ["Hf", "3a", 0, 0, 0.5142], ["Co", "3a", 0, 0, 0.32], ["Co", "3a", 0, 0, 0.8184], ["Co", "9b", 0.1664, 0.8336, 0.402], ["Co", "9b", 0.17, 0.83, 0.9015], ["Pd", "3a", 0, 0, 0.6339]], "relaxed_in": "r²SCAN", "starting_structure": "a calculated one, made by putting other elements into a structure from the Materials Project or the Crystallography Open Database and relaxing it with the learned potential PET-OMat"}, "ground_state": {"method": "r²SCAN", "program": "our DFT code", "energy_above_hull_meV_per_atom": 36, "magnetic_order": "ferromagnetic"}, "notes_on_the_results": {"notes": ["By Löwdin's projections, Co2's d orbitals hold 7.76 electrons, and dxy + dx²−y² − (dxz + dyz)/2 − dz² is +0.01, with z along the axis of Vzz; Co3's d orbitals hold 7.77 electrons, and dxy + dx²−y² − (dxz + dyz)/2 − dz² is +0.05, with z along the axis of Vzz; Co4's d orbitals hold 7.78 electrons, and dxy + dx²−y² − (dxz + dyz)/2 − dz² is +0.01, with z along the axis of Vzz. These counts move charge from anions to cations, so they compare only between sites with like neighbours, and to about 0.03 electron. A positive imbalance makes Vzz more positive, but uneven p orbitals, which aren't counted, often outweigh it.", "At Hf1, Hf2, Hf3 and Pd, a coarser mesh of k-points may change the gradient by up to a quarter, or by 0.04 × 10²¹ V/m² where it is small."]}, "run_times": {"this_property": ["Our DFT code, r²SCAN single point with electric field gradients, 2 runs (12 atoms, spin-polarised): 95 s (500 k-points) and 2.1 min (1,323 k-points) on 16 vCPUs (AMD EPYC).", "Our DFT code, r²SCAN single point (12 atoms, 784 k-points, spin-polarised): 1.7 min on 16 vCPUs (AMD EPYC).", "Together these used 86 vCPU-minutes."]}}